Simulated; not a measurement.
{"formula": "Sc4Te4Se", "space_group": "C2/m", "property": "surface energy and work function", "of": {"face": "(0 0 1)", "termination": "Te, with Sc at 0.94 Å and Te at 1.73 Å beneath it as cut"}, "method": {"name": "r²SCAN+rVV10 on a slab", "program": "dft", "known_error": "In our r²SCAN tests, work functions were 0.2 eV too low on average and up to 0.7 (37 faces of 16 crystals), and five elements' mean surface energies within 21% of measurement; compounds' are untested."}, "notes": ["The surface stress is rough: in our test on one face of a metal, it went from 0.8 to 1.9 N/m with the mesh and the thickness.", "The cut breaks 7.4 Sc–Te (2.92 Å) bonds per nm², for the two new faces together.", "The slab is bare and stoichiometric. A learned potential (PET-OMat) chose its cut and starting positions, from which r²SCAN+rVV10 relaxed it. A reconstruction may have been missed, and no other thickness was tried.", "The values leave out spin–orbit coupling."], "structure": {"cell": {"a": 13.486, "b": 4.03, "c": 9.951, "beta": 120.02}, "sites": [["Sc", "4i", 0.1933, 0, 0.2946], ["Sc", "4i", 0.4088, 0, 0.0919], ["Te", "4i", 0.1946, 0, 0.7972], ["Te", "4i", 0.4024, 0, 0.5967], ["Se", "2a", 0, 0, 0]], "relaxed_in": "r²SCAN+rVV10", "starting_structure": "a calculated one from the Alexandria database", "slab": {"atoms": 18, "thickness_A": 17.2, "surface_cell": {"a": 4.03, "b": 7.04, "gamma": 106.6}}}, "values": {"surface_energy_J_per_m2": 0.45, "work_function_eV": 4.4, "tensile_surface_stress_averaged_over_directions_N_per_m": 0.4, "outer_atoms_move_out_from_slab_middle_A": {"Te": 0.04}}, "ground_state": {"method": "r²SCAN+rVV10", "program": "dft", "energy_above_hull_meV_per_atom": 33, "magnetic_order": "none"}, "run_times": {"this_property": ["The learned potential PET-OMat, first guess at the structure, which DFT may not use (9 atoms): 8 s on 4 vCPUs (AMD EPYC).", "The learned potential PET-OMat, screening and relaxations of candidate slabs, 3 runs (at most 112 atoms): from 40 s (1 face) to 3.1 min (18 faces) on 16 vCPUs (AMD EPYC), summing to 4.6 min.", "r²SCAN+rVV10 relaxation in a fixed cell, 3 runs (cell with vacuum): from 32 s (36 atoms, 18 k-points, 5 steps) to 80 s (36 atoms, 16 k-points, 4 steps) on 16 vCPUs, summing to 2.5 min.", "r²SCAN+rVV10 single point, 6 runs: from 19 s (9 atoms, 896 k-points) to 1.9 min (36 atoms, 36 k-points, cell with vacuum) on 16 vCPUs, summing to 6.6 min.", "Together these used 3.7 vCPU-hours.", "These runs were for 3 cuts of its faces together."]}}